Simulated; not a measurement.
{"formula": "ZnSO4·7H2O", "space_group": "P2_12_12_1", "property": "the elastic constants, and the bulk, shear and Young's moduli", "method": {"name": "small strains, starting from the crystal as relaxed in rVV10", "program": "VASP 6.6.1", "run_in": "rVV10", "as_run": ["VASP strained the relaxed crystal, in rVV10."], "in_general": "The cell is strained slightly along each independent direction, its atoms are relaxed, and the elastic constants are read from the stresses, in the ground state's own method and magnetic order. The moduli are Hill's means for a dense polycrystal at 0 K. They say how a perfect crystal gives at first, and nothing of when it yields or breaks. Our DFT code, VASP or ABINIT gives the forces and stresses, and our own scripts fit the constants to them. Outside our DFT code they also relax the atoms, and they correct VASP's stress for its cutoff.", "caveats": ["The moduli of chains, molecules or separate atoms can depend strongly on how dispersion forces are treated. In our tests on seven such crystals, rVV10 multiplied r²SCAN's bulk modulus by 1.0 to 2.1, most in a noble gas and least in those with hydrogen bonds."]}, "notes": ["VASP strained the relaxed crystal, in rVV10.", "The moduli of chains, molecules or separate atoms can depend strongly on how dispersion forces are treated. In our tests on seven such crystals, rVV10 multiplied r²SCAN's bulk modulus by 1.0 to 2.1, most in a noble gas and least in those with hydrogen bonds."], "structure": {"cell": {"a": 6.71, "b": 11.877, "c": 12.001}, "sites": [["Zn", "4a", 0.0402, 0.0831, 0.3953], ["H", "4a", -0.013, 0.5165, 0.3667], ["H", "4a", 0.0126, 0.8968, 0.5258], ["H", "4a", 0.0244, 0.638, 0.8858], ["H", "4a", 0.0517, 0.5673, 0.4826], ["H", "4a", 0.1019, 0.269, 0.2771], ["H", "4a", 0.133, 0.7668, 0.1979], ["H", "4a", 0.0881, 0.9051, -0.0044], ["H", "4a", 0.2259, 0.5826, 0.9372], ["H", "4a", 0.1619, 0.779, 0.9644], ["H", "4a", 0.1957, 0.8788, 0.4451], ["H", "4a", 0.1847, 0.4204, 0.7261], ["H", "4a", 0.1973, 0.9198, 0.7212], ["H", "4a", 0.2417, 0.5436, 0.6811], ["H", "4a", 0.2548, 0.953, 0.2456], ["S", "4a", 0.0023, 0.2223, 0.8256], ["O", "4a", -0.0006, 0.2463, 0.3323], ["O", "4a", 0.0172, 0.3492, 0.8265], ["O", "4a", 0.0664, 0.5002, 0.4346], ["O", "4a", 0.0723, 0.1758, 0.9342], ["O", "4a", 0.0644, 0.9173, 0.4517], ["O", "4a", 0.1087, 0.6321, 0.9533], ["O", "4a", 0.1326, 0.1773, 0.7315], ["O", "4a", 0.2082, 0.687, 0.6952], ["O", "4a", 0.1912, 0.0287, 0.2414], ["O", "4a", 0.1849, 0.8602, 0.9513], ["O", "4a", 0.2426, 0.5384, 0.1674]], "relaxed_in": "rVV10", "starting_structure": "a measured one from the Crystallography Open Database"}, "values": {"bulk_modulus_in_GPa": 30, "shear_modulus_in_GPa": 12, "Young's_modulus_in_GPa": 31}, "notes_on_the_results": {"notes": ["Elastic constants in GPa (atoms relaxed under strains of about 1%, x along a and y in the plane of a and b): C₁₁ = 42.4, C₁₂ = 24.2, C₁₃ = 24.5, C₂₂ = 45.6, C₂₃ = 22.6, C₃₃ = 38.1, C₄₄ = 12.4, C₅₅ = 11.1, C₆₆ = 19.3.", "A polycrystal, by Hill's mean: bulk modulus 29.7 GPa, shear modulus 11.7 GPa, Young's modulus 31.1 GPa, Poisson's ratio 0.33."]}, "run_times": {"this_calculation": ["The learned potential PET-OMat, finite-difference Hessian to precondition DFT's relaxation, 7 runs (108 atoms): 50 s to 1.7 min each on 4 vCPUs (AMD EPYC), summing to 10 min.", "VASP, rVV10 relaxation in a fixed cell for the elastic constants, 7 runs (108 atoms, 24 k-points): from 19 min (2 steps) to 93 min (9 steps) on 32 vCPUs (AMD EPYC), summing to 7.9 h.", "Together these used 252 vCPU-hours."]}}